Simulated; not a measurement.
{"formula": "Zr2TiCu", "space_group": "P4/mmm", "property": "Bader charges", "method": {"name": "r²SCAN, with Bader's analysis of the density", "program": "our DFT code", "known_error": "In our tests on over 100 crystals, our DFT code's and VASP's mean charges of an element differed by 0.01 e in the median, and by about 0.3 e at most, in perchlorates, where our DFT code's match a calculation with all the electrons."}, "notes": ["A Bader charge is not an oxidation state: in a salt it's usually smaller, and in an alloy it also counts how the atoms share the space.", "Our own script averages the atoms' charges, and gives any maximum of the density on a bond between two like atoms of a non-metal or metalloid to those atoms.", "Electrons between the atoms, as in an electride, count as an atom's unless the density has a maximum there."], "values": {"mean_charges_e": {"Zr": 0.39, "Ti": 0.36, "Cu": -1.15}, "mean_basin_volumes_Å3": {"Zr": 19.8, "Ti": 16.2, "Cu": 19.0}}, "structure": {"cell": {"a": 3.096, "c": 7.815}, "sites": [["Zr", "2g", 0, 0, 0.2662], ["Ti", "1c", 0.5, 0.5, 0], ["Cu", "1d", 0.5, 0.5, 0.5]], "relaxed_in": "r²SCAN", "starting_structure": "a calculated one from the Alexandria database"}, "ground_state": {"method": "r²SCAN", "program": "our DFT code", "energy_above_hull_meV_per_atom": 39, "magnetic_order": "none"}, "run_times": {"this_property": ["Our DFT code, r²SCAN single point with Bader charges (4 atoms, 2,700 k-points): 21 s on 4 vCPUs (AMD EPYC)."]}}